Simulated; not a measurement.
{"formula": "LaOS", "space_group": "I4/mmm", "property": "band gap", "method": {"name": "HSE06, without phonons or spin–orbit coupling, but for the values that name the coupling", "program": "dft", "known_error": "In our tests on 150 semiconductors to which it gave 1 to 4 eV, HSE06 missed the measured gap by 0.3 eV on average, and was up to about 1 eV too narrow in ionic ones."}, "notes": ["In our tests on 16 gaps under 4 eV, HSE06 with the coupling was 0.2 eV narrower than measured on average, and it can be 1 eV narrower in an ionic crystal.", "Coordinates of k are in the reciprocal axes of the conventional cell."], "caution": "The crystal's structure or ground state is in some doubt; see the notes after the results.", "values": {"band_gap_eV": 3.05, "gap_type": "direct", "valence_top_at": "zone-boundary point k = (0, 0, 1)", "conduction_bottom_at": "zone-boundary point k = (0, 0, 1)", "least_direct_gap_eV": 3.05, "band_gap_with_spin_orbit_eV": 2.99}, "measured": ["Measured on LaSO (Cmce): band gap 2.56 eV (powder, diffuse reflectance).", "Measured on LaSO (Cmce): optical gap 2.56 eV (the onset of absorption within the sulphur pairs, at an unstated temperature, by diffuse reflectance, on a powder)."], "structure": {"cell": {"a": 4.055, "c": 15.046}, "sites": [["La", "4e", 0, 0, 0.1666], ["O", "4d", 0, 0.5, 0.25], ["S", "4e", 0, 0, 0.4302]], "relaxed_in": "r²SCAN", "starting_structure": "a calculated one from the Alexandria database"}, "ground_state": {"method": "r²SCAN", "program": "dft", "energy_above_hull_meV_per_atom": 38, "band_gap_eV": 2.2, "magnetic_order": "none"}, "notes_on_the_results": {"notes": ["The gap with spin–orbit coupling is HSE06's, less the 0.06 eV that the coupling takes from the gap in r²SCAN on this structure.", "The remaining notes are on the crystal's structure and ground state.", "The crystal lies 38 meV per atom above another structure of this formula, one from the Materials Project in space group Cmce."]}, "run_times": {"this_property": ["HSE06 single point with band energies (6 atoms, 64 k-points, bands at 3 k-points): 9 s on 16 vCPUs (AMD EPYC).", "r²SCAN+SOC single point with band energies (6 atoms, 64 k-points, with a search for the band edges over many further k-points): 8 s on 16 vCPUs (AMD EPYC).", "Together these used 4.5 vCPU-minutes.", "Of these, the runs added for a study of the band edges with spin–orbit coupling (methods run: r²SCAN+SOC) used 2.1 vCPU-minutes.", "A calculation may also rest on runs that weren't added for it."]}}